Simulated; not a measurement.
{"formula": "RuIn3", "space_group": "P4_2/mnm", "property": "the band gap in LAK, TASK, mTASK or HLE17, semilocal stand-ins for a hybrid", "method": {"name": "a meta-GGA made for gaps, starting from the crystal as relaxed in r²SCAN", "program": "VASP 6.6.1", "settings": {"functional": "HLE17"}, "run_in": "HLE17", "in_general": "Each meta-GGA is self-consistent on the ground state's structure and magnetic order, without spin–orbit coupling. Against measured gaps, our mean signed errors for s–p semiconductors and for insulators over 4.5 eV were: TASK +0.1 and −0.5 eV, mTASK +0.4 and +0.5, LAK −0.2 and −2.4, HLE17 −0.3 and −1.7, and r²SCAN −0.6 and −2.5. All were low for oxides with empty d shells, and TASK averaged −0.7 in oxides and fluorides. VASP gives the levels, and our own scripts find the band edges. Any check in GPAW calls Libxc through a wrapper of our own for LAK and HLE17, and makes some of its PAW files afresh.", "caveats": ["HLE17's authors scaled its exchange and correlation empirically, partly to match semiconductors' measured band gaps, and this crystal may have been among those used."]}, "structure": {"cell": {"a": 7.023, "c": 7.298}, "sites": [["Ru", "4f", 0.1561, 0.1561, 0], ["In", "4c", 0, 0.5, 0], ["In", "8j", 0.3449, 0.3449, 0.2636]], "relaxed_in": "r²SCAN", "starting_structure": "a calculated one from the Materials Project"}, "values": {"band_gap_in_HLE17_in_eV": 0.18, "excess_of_the_least_direct_gap_over_the_band_gap_in_HLE17_in_eV": 0.4}, "notes_on_the_results": {"notes": ["Band gap in HLE17, by VASP, on the structure that r²SCAN gave: 0.18 eV, indirect, from a point near k = (0.45, 0.44, 0.5) to a point near k = (0.25, 0.25, 0). The least direct gap is 0.58 eV, at a point near k = (0.43, 0.43, 0.5). Here k is in the reciprocal axes of the conventional cell.", "Band gap in r²SCAN itself, by our DFT code in the ground state: 0.39 eV, indirect, from a point near k = (0.46, 0.42, 0.5) to a point near k = (0, 0, 0.4)."]}, "run_times": {"this_calculation": ["VASP, HLE17 ground state and band-edge search (16 atoms, 48 k-points): 73 min on 16 vCPUs (AMD EPYC)."]}}